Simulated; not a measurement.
{"formula": "WP4O12", "space_group": "C2/c", "property": "band gap", "method": {"name": "HSE06, without phonons or spin–orbit coupling", "program": "dft", "known_error": "In our one test on a magnet of a 4d or 5d metal HSE06's gap was about 2 eV wider than the measured one, and in 44 magnetic insulators of 3d metals it missed by 0.7 eV on average."}, "notes": ["Spin–orbit coupling, which is left out, may change this gap.", "An atomic sphere holds only a third to three quarters of a 4d or 5d ion's spin.", "Coordinates of k are in the reciprocal axes of the conventional cell.", "The remaining notes are on the crystal's structure and ground state.", "The gap in r²SCAN+U may be too narrow, but a U on Mo or W can also open a gap in a crystal that is really a metal.", "The magnetic orders were compared without spin–orbit coupling, which is strong on W, and can change which is lowest.", "r²SCAN+U can choose the wrong magnetic order, or give one to a crystal that really has none."], "caution": "Some of these results are doubtful; see the notes after them.", "structure": {"cell": {"a": 11.96, "b": 8.332, "c": 9.968, "beta": 118.09}, "sites": [["W", "4c", 0.25, 0.25, 0], ["P", "8f", -0.0128, 0.2385, 0.0251], ["P", "8f", 0.1798, 0.002, 0.6995], ["O", "8f", 0.0379, 0.3806, 0.4108], ["O", "8f", 0.0536, 0.0956, 0.1508], ["O", "8f", 0.0654, 0.245, 0.9394], ["O", "8f", 0.1428, 0.1495, 0.5875], ["O", "8f", 0.2224, 0.0611, 0.8586], ["O", "8f", 0.2255, 0.4023, 0.8216]], "relaxed_in": "r²SCAN+U (U = 3 eV on W)", "starting_structure": "a calculated one from the Materials Project"}, "values": {"band_gap_eV": 2.07, "gap_type": "indirect, but nearly direct", "valence_top_at": "zone-boundary point k = (0.5, 0.5, 0)", "conduction_bottom_at": "zone-boundary point k = (0.5, 0.5, −0.5)", "least_direct_gap_eV": 2.09, "least_direct_gap_at": "zone-boundary point k = (0.5, 0.5, −0.5)", "band_gap_with_spin_orbit_eV": null, "sizes_of_the_largest_moments_within_atomic_spheres_μB": {"W": 0.94}}, "ground_state": {"method": "r²SCAN+U", "program": "dft", "energy_above_hull_meV_per_atom": 34, "band_gap_eV": 2.32, "band_gap_with_spin_orbit_eV": 2.29, "magnetic_order": "antiferromagnetic"}, "notes_on_the_results": {"notes": ["HSE06 can hold up moments and open a false gap in a compound of a 4d or 5d metal that is really a metal, as many ruthenates and molybdates are.", "HSE06 with spin–orbit coupling isn't set up here for magnets. The change that the coupling makes in r²SCAN+U would leave a gap of 2.05 eV, but what it does to this partly filled shell there needn't hold in HSE06.", "The remaining notes are on the crystal's structure and ground state.", "Another structure of this formula, one from the Materials Project in space group C2/c too but with its atoms arranged differently, lies 24 meV per atom below the crystal."]}, "run_times": {"this_property": ["HSE06 single point with band energies, 2 runs (34 atoms, 18 k-points, spin-polarised): 90 s (bands at 6 k-points) and 1.9 min (bands at 8 k-points) on 16 vCPUs (AMD EPYC).", "PBEsol+U single point, 2 runs (34 atoms, 9 k-points, spin-polarised): 15 to 16 s each on 4 vCPUs (AMD EPYC).", "PBEsol+U search for the lowest filling of the orbitals (34 atoms, 9 k-points, spin-polarised, light settings): 87 s on 4 vCPUs (AMD EPYC).", "Together these used 63 vCPU-minutes."]}}